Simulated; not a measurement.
{"formula": "RhZnIn", "space_group": "Cmcm", "property": "relaxed structure and formation energy", "method": {"name": "r²SCAN", "program": "dft", "known_error": "On alloys and other crystals with few anions or none in our tests, it missed measured formation enthalpies by 0.05 eV per atom and volumes by 1.5% on average. Its competing phases and elements may have used any of our builds. Put on one zero, their energies agreed within 0.13 meV per atom in nine of ten, but about one magnetic run in fifty ended in another state."}, "notes": ["A learned potential took the relaxation's first steps, and DFT finished it. No distortion of lower symmetry was looked for, except any that an order of spins or orbitals brings, so the crystal may be unstable against one.", "The hull is built from a list of measured and predicted phases of these elements, in the same method. Most of those were relaxed by a learned potential and then loosely by DFT, which in a few left the potential's cell as it was.", "In our tests the cohesive energies of 22 transition metals missed by 0.4 eV per atom on average, and a compound carries its elements' errors in proportion.", "The states at the Fermi level are averaged over about 0.1 eV.", "The formation energy is relative to fcc Rh, hcp Zn and tetragonal In.", "Our list of phases has no other structure of this formula, so none was compared."], "caution": "Some of these results are doubtful; see the notes after them.", "values": {"formation_energy_eV_per_atom": -0.402, "energy_above_hull_meV_per_atom": 39, "cohesive_energy_eV_per_atom": 3.51, "band_gap_eV": 0.0, "states_at_fermi_level_per_eV_per_atom": 0.45, "unenhanced_sommerfeld_coefficient_mJ_per_K2_per_mol_of_atoms": 1.05, "density_g_per_cm3": 9.42, "volume_Å3_per_atom": 16.64, "magnetic_order": "none", "dimensions_of_bonding": 3, "is_polar": false, "nearest_neighbours_Å": {"Rh–Zn": 2.55, "Rh–In": 2.79}, "neighbours": {"Rh": "4 Zn at 2.55 Å, 5 In (2 at 2.79 and 3 at 2.83 Å) and 2 Rh at 3.09 Å", "Zn": "4 Rh at 2.55 Å, 2 Zn at 2.56 Å and 6 In (4 at 3.10 and 2 at 3.11 Å)", "In": "5 Rh (2 at 2.79 and 3 at 2.83 Å), 6 Zn (4 at 3.10 and 2 at 3.11 Å) and 4 In at 3.38 Å"}, "lowest_mixture_of_other_formulas": [{"formula": "Rh2Zn5", "space_group": "Pbam", "share_of_atoms": 0.424, "formation_energy_eV_per_atom": -0.411, "structure_is_by_analogy": true}, {"formula": "Rh5In6", "space_group": "P-3m1", "share_of_atoms": 0.333, "formation_energy_eV_per_atom": -0.512, "structure_is_from": "our own calculations"}, {"formula": "Rh2ZnIn5", "space_group": "P4_2/m", "share_of_atoms": 0.242, "formation_energy_eV_per_atom": -0.394, "structure_is_by_analogy": true}], "energy_above_that_mixture_meV_per_atom": 39}, "structure": {"cell": {"a": 4.062, "b": 9.603, "c": 5.119}, "sites": [["Rh", "4c", 0, 0.4103, 0.25], ["Zn", "4a", 0, 0, 0], ["In", "4c", 0, 0.7048, 0.25]], "relaxed_in": "r²SCAN", "before_relaxation": {"source": "a calculated one from the Alexandria database", "space_group": "Cmcm", "cell": {"a": 4.105, "b": 9.649, "c": 5.201}, "sites": [["Rh", "4c", 0, 0.4082, 0.25], ["Zn", "4a", 0, 0, 0], ["In", "4c", 0, 0.7036, 0.25]]}}, "notes_on_the_results": {"notes": ["In a separate calculation of its elastic constants at 0 K, a strain lowered the structure's energy, so it came out mechanically unstable. These values are for it undistorted.", "No lower state came from starting with parallel spins."]}, "run_times": {"relaxation_and_ground_state": ["The learned potential PET-MAD, first guess at the structure, which DFT may not use (6 atoms): 13 s on 4 vCPUs (Intel Xeon).", "r²SCAN single point, 5 runs (6 atoms): from 7 s (96 k-points, spin-polarised) to 13 s (960 k-points) on 4 vCPUs (AMD EPYC), summing to 50 s.", "r²SCAN relaxation (6 atoms, 384 k-points, 5 steps): 16 s on 4 vCPUs (AMD EPYC).", "r²SCAN relaxation (6 atoms, 960 k-points, 4 steps): 12 s on 16 vCPUs (AMD EPYC).", "r²SCAN single point with band energies (6 atoms, 480 k-points, bands at 374 k-points): 8 s on 16 vCPUs (AMD EPYC).", "Together these used 11 vCPU-minutes."]}}